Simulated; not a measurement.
{"series": "S adatoms on faces of Ni", "what_changes": "the face", "about": "These values are gathered from the members' own records, and the series may have further members that aren't given here. A pair of members is compared in the methods that have both. The methods disagree on it if two put it in opposite orders, each by more than any stated margin, and it's otherwise too close to tell if one is within that margin. Signs are counted likewise. A percentage is null where the mean size is within the margin. Agreement between methods doesn't show that they're right.", "quantities": [{"quantity": "barrier for hopping, in the easiest direction, in eV", "methods_and_checks": ["Plane-wave PAW in the DFT code. Sites and paths were searched on a learned potential that was corrected to each member's first method, and were converged in every semilocal one, while any hybrid's values are single points. A barrier for hopping is the highest saddle on the lowest route that was found from the adatom's lowest site to a copy of it, less that site's energy. On flat faces, mostly of metals, r²SCAN+rVV10's barriers have a median error of 26% against 87 measurements, which misses our mark of 20%."], "members": [{"member": "Ni(100)", "RPBE": 1.062, "r²SCAN+rVV10": 1.101}, {"member": "Ni(111)", "RPBE": 0.265, "r²SCAN+rVV10": 0.311}], "agreement": {"margin": 0.02, "r²SCAN+rVV10 against RPBE": {"on_each_member's_sign": {"agree": 2, "disagree": 0}, "on_each_pair's_order": {"agree": 1, "disagree": 0}, "mean_difference": 0.0425, "mean_absolute_difference_as_percent_of_the_mean_size": 6.4, "mean_absolute_difference_in_changes_between_members_as_percent_of_their_mean_size": 0.9}}}, {"quantity": "adsorption energy, in eV", "methods_and_checks": ["Plane-wave PAW in the DFT code. Sites and paths were searched on a learned potential that was corrected to each member's first method, and were converged in every semilocal one, while any hybrid's values are single points. An adsorption energy is from the clean slab and the free atom, and is negative where the atom binds. Against 26 measured adsorption energies of metal atoms, nearly all on metals, r²SCAN+rVV10's median error is 26% (0.53 eV; always guessing the measured median gives 15%), and it binds too strongly in 21. That misses our mark of 10%."], "members": [{"member": "Ni(100)", "RPBE": -5.408, "r²SCAN+rVV10": -6.178}, {"member": "Ni(111)", "RPBE": -4.764, "r²SCAN+rVV10": -5.492}], "agreement": {"margin": 0.02, "r²SCAN+rVV10 against RPBE": {"on_each_member's_sign": {"agree": 2, "disagree": 0}, "on_each_pair's_order": {"agree": 1, "disagree": 0}, "mean_difference": -0.749, "mean_absolute_difference_as_percent_of_the_mean_size": 14.7, "mean_absolute_difference_in_changes_between_members_as_percent_of_their_mean_size": 6.5}}}]}